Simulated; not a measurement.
{"formula": "BaSnO3", "space_group": "Pm-3m", "property": "Mössbauer parameters", "of": {"nucleus": "119Sn"}, "method": {"name": "r²SCAN", "program": "dft", "known_error": "In our tests its isomer shifts missed 27 measured ones by 0.12 mm/s on average, and its splittings were typically a quarter off, and too large for tin(II)."}, "notes": ["The parameters are for atoms at rest. Velocities are for the γ ray of 23.87 keV.", "The isomer shift is against CaSnO₃ or SnO₂, from the density at the nucleus by a straight line that is fitted to the measured shifts of 27 sites. How well it ranks similar crystals hasn't been tested.", "The values leave out spin–orbit coupling.", "The remaining notes are on the crystal's structure and ground state.", "The gap of an oxide of Zn, Cd, In or tetravalent Sn in r²SCAN is often half the real one."], "values": {"sites": {"Sn": {"isomer_shift_mm_per_s": 0.02, "quadrupole_splitting_mm_per_s": 0}}}, "structure": {"cell": {"a": 4.131}, "sites": [["Ba", "1a", 0, 0, 0], ["Sn", "1b", 0.5, 0.5, 0.5], ["O", "3c", 0, 0.5, 0.5]], "relaxed_in": "r²SCAN", "starting_structure": "a calculated one from the Open Quantum Materials Database"}, "ground_state": {"method": "r²SCAN", "program": "dft", "energy_above_hull_meV_per_atom": 0, "magnetic_order": "none"}, "notes_on_the_results": {"notes": ["By Löwdin's projections, Sn's valence shell holds 0.74 s and 1.50 p electrons. These counts move charge from anions to cations, so they compare only between sites with like neighbours, and to about 0.03 electron. In a few test crystals an s electron was worth about +3.6 mm/s of shift, and a p electron −0.4.", "The remaining notes are on the crystal's structure and ground state.", "The crystal's relaxation began in space group I4/mcm with 10 atoms in the primitive cell, and ended within 0.03 Å of the higher symmetry of space group Pm-3m."]}, "run_times": {"this_property": ["r²SCAN single point with electric field gradients (5 atoms, 9×9×9 k-mesh): 9 s on 4 vCPUs (Intel Xeon).", "r²SCAN single point (5 atoms, 9×9×9 k-mesh): 4 s on 4 vCPUs (AMD EPYC).", "Together these used 52 vCPU-seconds."]}}